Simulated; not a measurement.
{"material": "amorphous Tb₀.₇La₀.₃O₁.₅ on GaN", "family": "amorphous insulators on GaN and silicon carbide", "design": {"channel": "GaN", "host": "Tb", "guest": "La", "share": 0.3, "nitrogen": 0}, "what": "one periodic stack of partly crystallised Tb₀.₇La₀.₃O₁.₅ and GaN(0001), with two interfaces", "formula": "Ga120La12Tb28H18N120O69", "method": "Quenched from the melt with the learned potential PET-MAD, and partly relaxed in r²SCAN (our DFT code) with the channel's inner planes held. The barriers use this stack's line-up, HSE06 edges for the channel, and dielectric-dependent PBE0 edges for the vibrating glass. The channel is two mirrored halves, whose backs are capped with hydrogen and face each other across a gap.", "check_against_measurements": {"summary": "Barriers for holes were compared with 18 photoemission values from three groups, mostly of simple oxides on GaN. A change of insulator within one group's values was 0.63 eV off, against 1.03 eV for predicting no change, but among the metal oxides alone it was hardly better than predicting no change. Barriers for electrons failed the same check (1.6 eV off, no better than no change), and oxynitrides, the interface's own dipole and the other properties are unchecked.", "properties": {"barrier for holes": {"bar": "missed, with an error in a change of 0.63 eV, where 0.5 was allowed and predicting no change gives 1.03", "least_change_taken_as_resolved": "0.65 eV"}}, "failed": {"barrier for electrons": "an error in a change of 1.63 eV, against a bar of 0.50 and 1.60 for predicting no change"}}, "known_limit": "Against 12 measured cases on GaN and SiC, ten of this method's conduction edges were within about 0.8 eV, as often high as low. MgO's was about 3 eV too low, and that of an oxide of Al and Ti 1.5 eV too high. So a change in the barrier for electrons between insulators was no better than predicting none. Where our DFT code holds a lanthanide's 4f shell in the core, it uses pslibrary's PAW files with an added f projector. That projector was set by agreement with VASP, so a repeat in VASP isn't wholly independent.", "caveats": ["The learned potential treated Tb as Y. DFT has Tb with its 4f shell in the core, so the edges leave out any 4f levels.", "By our own rule, a cell is partly crystallised if its cations' strongest Bragg peak is over half a perfect crystal's. Glassy ones have 0.15 to 0.4 of it, and some lie between.", "The hybrid's gaps of these glasses can miss those of real films by about 2 eV either way. Silica's is 9.9 eV against a measured 8.9 (Afanas'ev and Stesmans, 2000), and MgO's barriers on GaN are 2.3 eV for holes and 0.1 for electrons, against a measured 1.2 and 2.8 (Supardan and colleagues, 2019)."], "quench_ps": 13.8, "partly_crystallised": true, "strongest_bragg_peak_of_the_cations": 0.527, "barriers_ev": {"electrons": 1.475, "holes": 0.72}, "r2scan_gap_at_one_k_point_ev": 1.785, "largest_force_left_ev_angstrom": 0.107, "structure_from_learned_potential": {"lattice_angstrom": [[9.567, 5.524, 0.0], [-9.567, 5.524, 0.0], [0.0, 0.0, 48.317]], "sites_fractional": [["Ga", 0.0034, 0.4998, 0.5722], ["Ga", 0.1699, 0.8324, 0.5821], ["Ga", 0.0109, 0.0108, 0.5821], ["Ga", 0.1697, 0.3454, 0.581], ["Ga", 0.3476, 0.6699, 0.5818], ["Ga", 0.3373, 0.1693, 0.5821], ["Ga", 0.4977, 0.4948, 0.5785], ["Ga", 0.6751, 0.8383, 0.5823], ["Ga", 0.5068, 0.0026, 0.5819], ["Ga", 0.6707, 0.3302, 0.5806], ["Ga", 0.8356, 0.6713, 0.5739], ["Ga", 0.8365, 0.1643, 0.5826], ["N", 0.1738, 0.6665, 0.5679], ["N", 0.3354, 0.0, 0.5685], ["N", 0.1747, 0.1774, 0.5678], ["N", 0.3363, 0.5037, 0.5659], ["N", 0.5085, 0.8375, 0.5679], ["N", 0.5053, 0.3309, 0.5668], ["N", 0.6671, 0.6668, 0.5672], ["N", 0.8405, 0.0012, 0.5677], ["N", 0.6727, 0.1665, 0.5672], ["N", 0.8366, 0.5036, 0.5669], ["N", 0.0052, 0.8377, 0.5682], ["N", 0.9975, 0.3307, 0.5664], ["Ga", 0.1705, 0.6692, 0.5265], ["Ga", 0.3347, 0.0011, 0.5278], ["Ga", 0.1684, 0.1684, 0.5275], ["Ga", 0.3328, 0.5004, 0.5265], ["Ga", 0.5015, 0.8345, 0.5275], ["Ga", 0.4999, 0.332, 0.5268], ["Ga", 0.6647, 0.6672, 0.5262], ["Ga", 0.8341, 0.0001, 0.5276], ["Ga", 0.6675, 0.1656, 0.5273], ["Ga", 0.8315, 0.4987, 0.5252], ["Ga", 0.003, 0.8367, 0.5267], ["Ga", 0.9993, 0.3297, 0.526], ["N", 0.0, 0.5, 0.5137], ["N", 0.1667, 0.8333, 0.5137], ["N", 0.0, 0.0, 0.5137], ["N", 0.1667, 0.3333, 0.5137], ["N", 0.3333, 0.6667, 0.5137], ["N", 0.3333, 0.1667, 0.5137], ["N", 0.5, 0.5, 0.5137], ["N", 0.6667, 0.8333, 0.5137], ["N", 0.5, 0.0, 0.5137], ["N", 0.6667, 0.3333, 0.5137], ["N", 0.8333, 0.6667, 0.5137], ["N", 0.8333, 0.1667, 0.5137], ["Ga", 0.0, 0.5, 0.4732], ["Ga", 0.1667, 0.8333, 0.4732], ["Ga", 0.0, 0.0, 0.4732], ["Ga", 0.1667, 0.3333, 0.4732], ["Ga", 0.3333, 0.6667, 0.4732], ["Ga", 0.3333, 0.1667, 0.4732], ["Ga", 0.5, 0.5, 0.4732], ["Ga", 0.6667, 0.8333, 0.4732], ["Ga", 0.5, 0.0, 0.4732], ["Ga", 0.6667, 0.3333, 0.4732], ["Ga", 0.8333, 0.6667, 0.4732], ["Ga", 0.8333, 0.1667, 0.4732], ["N", 0.1667, 0.6667, 0.4599], ["N", 0.3333, 1.0, 0.4599], ["N", 0.1667, 0.1667, 0.4599], ["N", 0.3333, 0.5, 0.4599], ["N", 0.5, 0.8333, 0.4599], ["N", 0.5, 0.3333, 0.4599], ["N", 0.6667, 0.6667, 0.4599], ["N", 0.8333, 1.0, 0.4599], ["N", 0.6667, 0.1667, 0.4599], ["N", 0.8333, 0.5, 0.4599], ["N", 0.0, 0.8333, 0.4599], ["N", 1.0, 0.3333, 0.4599], ["Ga", 0.1667, 0.6667, 0.4194], ["Ga", 0.3333, 1.0, 0.4194], ["Ga", 0.1667, 0.1667, 0.4194], ["Ga", 0.3333, 0.5, 0.4194], ["Ga", 0.5, 0.8333, 0.4194], ["Ga", 0.5, 0.3333, 0.4194], ["Ga", 0.6667, 0.6667, 0.4194], ["Ga", 0.8333, 1.0, 0.4194], ["Ga", 0.6667, 0.1667, 0.4194], ["Ga", 0.8333, 0.5, 0.4194], ["Ga", 0.0, 0.8333, 0.4194], ["Ga", 1.0, 0.3333, 0.4194], ["N", 0.0, 0.5, 0.4062], ["N", 0.1667, 0.8333, 0.4062], ["N", 0.0, 0.0, 0.4062], ["N", 0.1667, 0.3333, 0.4062], ["N", 0.3333, 0.6667, 0.4062], ["N", 0.3333, 0.1667, 0.4062], ["N", 0.5, 0.5, 0.4062], ["N", 0.6667, 0.8333, 0.4062], ["N", 0.5, 0.0, 0.4062], ["N", 0.6667, 0.3333, 0.4062], ["N", 0.8333, 0.6667, 0.4062], ["N", 0.8333, 0.1667, 0.4062], ["Ga", 0.0, 0.5, 0.3657], ["Ga", 0.1667, 0.8333, 0.3657], ["Ga", 0.0, 0.0, 0.3657], ["Ga", 0.1667, 0.3333, 0.3657], ["Ga", 0.3333, 0.6667, 0.3657], ["Ga", 0.3333, 0.1667, 0.3657], ["Ga", 0.5, 0.5, 0.3657], ["Ga", 0.6667, 0.8333, 0.3657], ["Ga", 0.5, 0.0, 0.3657], ["Ga", 0.6667, 0.3333, 0.3657], ["Ga", 0.8333, 0.6667, 0.3657], ["Ga", 0.8333, 0.1667, 0.3657], ["N", 0.1667, 0.6667, 0.3524], ["N", 0.3333, 1.0, 0.3524], ["N", 0.1667, 0.1667, 0.3524], ["N", 0.3333, 0.5, 0.3524], ["N", 0.5, 0.8333, 0.3524], ["N", 0.5, 0.3333, 0.3524], ["N", 0.6667, 0.6667, 0.3524], ["N", 0.8333, 1.0, 0.3524], ["N", 0.6667, 0.1667, 0.3524], ["N", 0.8333, 0.5, 0.3524], ["N", 0.0, 0.8333, 0.3524], ["N", 1.0, 0.3333, 0.3524], ["H", 0.3333, 1.0, 0.3313], ["H", 0.1667, 0.1667, 0.3313], ["H", 0.3333, 0.5, 0.3313], ["H", 0.5, 0.8333, 0.3313], ["H", 0.6667, 0.6667, 0.3313], ["H", 0.6667, 0.1667, 0.3313], ["H", 0.8333, 0.5, 0.3313], ["H", 0.0, 0.8333, 0.3313], ["H", 1.0, 0.3333, 0.3313], ["Ga", 0.0041, 0.4981, 0.0013], ["Ga", 0.1525, 0.8246, 0.9988], ["Ga", 0.9925, 0.9959, 0.9986], ["Ga", 0.166, 0.332, 0.9988], ["Ga", 0.3338, 0.666, 0.0011], ["Ga", 0.3292, 0.161, 0.0007], ["Ga", 0.4984, 0.4994, 0.9984], ["Ga", 0.659, 0.8316, 0.001], ["Ga", 0.4898, 0.996, 0.0003], ["Ga", 0.6795, 0.3376, 0.0001], ["Ga", 0.8252, 0.6659, 0.0025], ["Ga", 0.83, 0.1633, 0.999], ["N", 0.167, 0.6669, 0.0137], ["N", 0.322, 0.9923, 0.0132], ["N", 0.1621, 0.1631, 0.0121], ["N", 0.3318, 0.4966, 0.0129], ["N", 0.4961, 0.8342, 0.0144], ["N", 0.5027, 0.3317, 0.0113], ["N", 0.6572, 0.6642, 0.0142], ["N", 0.8296, 0.9981, 0.013], ["N", 0.663, 0.1634, 0.0126], ["N", 0.8384, 0.5038, 0.0142], ["N", 0.9941, 0.8333, 0.0135], ["N", 0.9977, 0.3276, 0.0131], ["Ga", 0.1671, 0.6674, 0.0538], ["Ga", 0.3316, 0.9986, 0.0536], ["Ga", 0.1657, 0.1662, 0.0532], ["Ga", 0.3333, 0.4992, 0.0534], ["Ga", 0.4997, 0.8336, 0.0542], ["Ga", 0.5007, 0.3336, 0.0529], ["Ga", 0.6648, 0.6662, 0.0542], ["Ga", 0.8334, 0.0001, 0.0535], ["Ga", 0.6665, 0.1661, 0.0534], ["Ga", 0.8342, 0.5004, 0.0543], ["Ga", 0.0002, 0.8342, 0.0538], ["Ga", 0.9999, 0.3321, 0.0535], ["N", 0.0, 0.5, 0.067], ["N", 0.1667, 0.8333, 0.067], ["N", 0.0, 0.0, 0.067], ["N", 0.1667, 0.3333, 0.067], ["N", 0.3333, 0.6667, 0.067], ["N", 0.3333, 0.1667, 0.067], ["N", 0.5, 0.5, 0.067], ["N", 0.6667, 0.8333, 0.067], ["N", 0.5, 0.0, 0.067], ["N", 0.6667, 0.3333, 0.067], ["N", 0.8333, 0.6667, 0.067], ["N", 0.8333, 0.1667, 0.067], ["Ga", 0.0, 0.5, 0.1075], ["Ga", 0.1667, 0.8333, 0.1075], ["Ga", 0.0, 0.0, 0.1075], ["Ga", 0.1667, 0.3333, 0.1075], ["Ga", 0.3333, 0.6667, 0.1075], ["Ga", 0.3333, 0.1667, 0.1075], ["Ga", 0.5, 0.5, 0.1075], ["Ga", 0.6667, 0.8333, 0.1075], ["Ga", 0.5, 0.0, 0.1075], ["Ga", 0.6667, 0.3333, 0.1075], ["Ga", 0.8333, 0.6667, 0.1075], ["Ga", 0.8333, 0.1667, 0.1075], ["N", 0.1667, 0.6667, 0.1208], ["N", 0.3333, 1.0, 0.1208], ["N", 0.1667, 0.1667, 0.1208], ["N", 0.3333, 0.5, 0.1208], ["N", 0.5, 0.8333, 0.1208], ["N", 0.5, 0.3333, 0.1208], ["N", 0.6667, 0.6667, 0.1208], ["N", 0.8333, 1.0, 0.1208], ["N", 0.6667, 0.1667, 0.1208], ["N", 0.8333, 0.5, 0.1208], ["N", 0.0, 0.8333, 0.1208], ["N", 1.0, 0.3333, 0.1208], ["Ga", 0.1667, 0.6667, 0.1613], ["Ga", 0.3333, 1.0, 0.1613], ["Ga", 0.1667, 0.1667, 0.1613], ["Ga", 0.3333, 0.5, 0.1613], ["Ga", 0.5, 0.8333, 0.1613], ["Ga", 0.5, 0.3333, 0.1613], ["Ga", 0.6667, 0.6667, 0.1613], ["Ga", 0.8333, 1.0, 0.1613], ["Ga", 0.6667, 0.1667, 0.1613], ["Ga", 0.8333, 0.5, 0.1613], ["Ga", 0.0, 0.8333, 0.1613], ["Ga", 1.0, 0.3333, 0.1613], ["N", 0.0, 0.5, 0.1745], ["N", 0.1667, 0.8333, 0.1745], ["N", 0.0, 0.0, 0.1745], ["N", 0.1667, 0.3333, 0.1745], ["N", 0.3333, 0.6667, 0.1745], ["N", 0.3333, 0.1667, 0.1745], ["N", 0.5, 0.5, 0.1745], ["N", 0.6667, 0.8333, 0.1745], ["N", 0.5, 0.0, 0.1745], ["N", 0.6667, 0.3333, 0.1745], ["N", 0.8333, 0.6667, 0.1745], ["N", 0.8333, 0.1667, 0.1745], ["Ga", 0.0, 0.5, 0.215], ["Ga", 0.1667, 0.8333, 0.215], ["Ga", 0.0, 0.0, 0.215], ["Ga", 0.1667, 0.3333, 0.215], ["Ga", 0.3333, 0.6667, 0.215], ["Ga", 0.3333, 0.1667, 0.215], ["Ga", 0.5, 0.5, 0.215], ["Ga", 0.6667, 0.8333, 0.215], ["Ga", 0.5, 0.0, 0.215], ["Ga", 0.6667, 0.3333, 0.215], ["Ga", 0.8333, 0.6667, 0.215], ["Ga", 0.8333, 0.1667, 0.215], ["N", 0.1667, 0.6667, 0.2283], ["N", 0.3333, 1.0, 0.2283], ["N", 0.1667, 0.1667, 0.2283], ["N", 0.3333, 0.5, 0.2283], ["N", 0.5, 0.8333, 0.2283], ["N", 0.5, 0.3333, 0.2283], ["N", 0.6667, 0.6667, 0.2283], ["N", 0.8333, 1.0, 0.2283], ["N", 0.6667, 0.1667, 0.2283], ["N", 0.8333, 0.5, 0.2283], ["N", 0.0, 0.8333, 0.2283], ["N", 1.0, 0.3333, 0.2283], ["H", 0.3333, 1.0, 0.2494], ["H", 0.1667, 0.1667, 0.2494], ["H", 0.3333, 0.5, 0.2494], ["H", 0.5, 0.8333, 0.2494], ["H", 0.6667, 0.6667, 0.2494], ["H", 0.6667, 0.1667, 0.2494], ["H", 0.8333, 0.5, 0.2494], ["H", 0.0, 0.8333, 0.2494], ["H", 1.0, 0.3333, 0.2494], ["Tb", 0.5445, 0.3639, 0.6427], ["O", 0.4101, 0.4006, 0.8452], ["O", 0.8224, 0.1589, 0.9601], ["O", 0.6371, 0.0269, 0.853], ["O", 0.4726, 0.4734, 0.6153], ["O", 0.0162, 0.4928, 0.9635], ["O", 0.1209, 0.9337, 0.78], ["Tb", 0.7019, 0.8933, 0.7055], ["Tb", 0.803, 0.6173, 0.6922], ["Tb", 0.0696, 0.558, 0.8779], ["La", 0.8752, 0.4829, 0.8162], ["O", 0.4515, 0.9178, 0.9062], ["Tb", 0.8708, 0.9901, 0.6463], ["O", 0.0463, 0.6908, 0.8471], ["O", 0.7918, 0.3514, 0.6847], ["O", 0.3287, 0.5463, 0.741], ["O", 0.8491, 0.8436, 0.6832], ["Tb", 0.9062, 0.5835, 0.9426], ["O", 0.2458, 0.3136, 0.7936], ["Tb", 0.4253, 0.4792, 0.7085], ["Tb", 0.2603, 0.7527, 0.8203], ["O", 0.596, 0.6332, 0.787], ["O", 0.1677, 0.8044, 0.6189], ["O", 0.4274, 0.1946, 0.7929], ["La", 0.0615, 0.9973, 0.7127], ["O", 0.6133, 0.4691, 0.7142], ["O", 0.7199, 0.9133, 0.906], ["La", 0.9731, 0.8344, 0.87], ["O", 0.6996, 0.8268, 0.6195], ["O", 0.4643, 0.9812, 0.9622], ["O", 0.8977, 0.4513, 0.9065], ["O", 0.7908, 0.2303, 0.8083], ["O", 0.6967, 0.3387, 0.6176], ["O", 0.9759, 0.9872, 0.9594], ["O", 0.2891, 0.8033, 0.6698], ["O", 0.1733, 0.3333, 0.9602], ["O", 0.2584, 0.8114, 0.7464], ["Tb", 0.639, 0.9978, 0.9395], ["Tb", 0.3754, 0.0312, 0.7595], ["La", 0.324, 0.7248, 0.7114], ["O", 0.5579, 0.8716, 0.7373], ["O", 0.3464, 0.6712, 0.9632], ["Tb", 0.481, 0.4186, 0.8026], ["O", 0.9716, 0.0145, 0.8376], ["La", 0.8127, 0.7912, 0.8032], ["O", 0.0594, 0.1476, 0.6755], ["O", 0.5056, 0.1668, 0.6668], ["O", 0.6487, 0.8396, 0.963], ["O", 0.8926, 0.0429, 0.7291], ["Tb", 0.0448, 0.725, 0.7612], ["Tb", 0.5499, 0.1276, 0.8214], ["O", 0.6868, 0.5771, 0.6548], ["Tb", 0.5257, 0.3191, 0.9456], ["Tb", 0.5643, 0.2488, 0.7094], ["O", 0.7509, 0.0558, 0.6757], ["La", 0.7774, 0.1243, 0.763], ["O", 0.338, 0.6268, 0.8024], ["O", 0.3329, 0.1573, 0.9619], ["O", 0.4425, 0.9303, 0.7961], ["O", 0.4913, 0.4849, 0.9592], ["Tb", 0.2773, 0.4564, 0.8661], ["O", 0.3811, 0.3858, 0.6683], ["O", 0.3717, 0.6758, 0.6195], ["La", 0.9896, 0.333, 0.9327], ["O", 0.0316, 0.3663, 0.855], ["Tb", 0.3442, 0.5196, 0.9343], ["O", 0.8555, 0.6995, 0.9072], ["Tb", 0.1832, 0.4591, 0.7753], ["O", 0.8496, 0.6156, 0.7856], ["O", 0.4927, 0.2693, 0.9019], ["O", 0.6382, 0.3679, 0.8326], ["Tb", 0.7964, 0.8146, 0.938], ["O", 0.1759, 0.9746, 0.8999], ["La", 0.6148, 0.4859, 0.8726], ["O", 0.5998, 0.1549, 0.7448], ["O", 0.8424, 0.1512, 0.6201], ["O", 0.2013, 0.5975, 0.914], ["O", 0.3422, 0.1735, 0.6207], ["O", 0.795, 0.6611, 0.9652], ["Tb", 0.8576, 0.1373, 0.8404], ["O", 0.5146, 0.6865, 0.6888], ["Tb", 0.2842, 0.7941, 0.9402], ["Tb", 0.6999, 0.181, 0.6471], ["O", 0.4739, 0.5932, 0.8924], ["O", 0.156, 0.5007, 0.6847], ["O", 0.3075, 0.6771, 0.8588], ["O", 0.3327, 0.1284, 0.7227], ["O", 0.1106, 0.7883, 0.9607], ["Tb", 0.5388, 0.6522, 0.6435], ["O", 0.9797, 0.7539, 0.7202], ["O", 0.2008, 0.3315, 0.9052], ["O", 0.5184, 0.0167, 0.6197], ["O", 0.9857, 0.3333, 0.7483], ["O", 0.1524, 0.3838, 0.6174], ["Tb", 0.3846, 0.0554, 0.886], ["O", 0.0877, 0.5923, 0.7913], ["O", 0.7182, 0.3653, 0.9618], ["O", 0.7299, 0.9408, 0.7936], ["La", 0.1636, 0.1306, 0.9329], ["Tb", 0.5333, 0.8211, 0.878], ["Tb", 0.5132, 0.7757, 0.7782], ["O", 0.7641, 0.6829, 0.8467], ["La", 0.2, 0.1061, 0.8138], ["O", 0.0439, 0.041, 0.619], ["Tb", 0.3403, 0.9804, 0.643], ["La", 0.1689, 0.6034, 0.6425], ["O", 0.3363, 0.021, 0.8428], ["Tb", 0.2042, 0.2517, 0.6412], ["La", 0.9667, 0.296, 0.7011]]}, "structure_after_r2scan": {"lattice_angstrom": [[9.567, 5.524, 0.0], [-9.567, 5.524, 0.0], [0.0, 0.0, 48.317]], "sites_fractional": [["Ga", 0.0029, 0.4995, 0.5726], ["Ga", 0.1673, 0.8306, 0.5819], ["Ga", 0.0098, 0.0104, 0.5823], ["Ga", 0.1682, 0.346, 0.5811], ["Ga", 0.3455, 0.6697, 0.5822], ["Ga", 0.3358, 0.1691, 0.5822], ["Ga", 0.4958, 0.4943, 0.579], ["Ga", 0.6736, 0.8376, 0.5824], ["Ga", 0.5058, 0.0022, 0.5821], ["Ga", 0.6709, 0.3307, 0.5807], ["Ga", 0.8348, 0.6712, 0.5745], ["Ga", 0.8352, 0.1636, 0.5827], ["N", 0.173, 0.6663, 0.5676], ["N", 0.3341, 0.9995, 0.5686], ["N", 0.1737, 0.1778, 0.568], ["N", 0.3353, 0.5041, 0.566], ["N", 0.5074, 0.8372, 0.568], ["N", 0.5046, 0.331, 0.5671], ["N", 0.6658, 0.6658, 0.5674], ["N", 0.8395, 0.0007, 0.5678], ["N", 0.6716, 0.1663, 0.5673], ["N", 0.8365, 0.5039, 0.5668], ["N", 0.0039, 0.8378, 0.568], ["N", 0.9961, 0.3302, 0.5663], ["Ga", 0.1705, 0.6691, 0.5266], ["Ga", 0.3347, 0.0011, 0.528], ["Ga", 0.1683, 0.1687, 0.5278], ["Ga", 0.3328, 0.5005, 0.5267], ["Ga", 0.5014, 0.8344, 0.5277], ["Ga", 0.4997, 0.332, 0.5271], ["Ga", 0.6645, 0.6671, 0.5265], ["Ga", 0.8341, 0.0, 0.5278], ["Ga", 0.6673, 0.1656, 0.5274], ["Ga", 0.8316, 0.4989, 0.5255], ["Ga", 0.0026, 0.8366, 0.5268], ["Ga", 0.9991, 0.3297, 0.5261], ["N", 0.0, 0.5, 0.5137], ["N", 0.1667, 0.8333, 0.5137], ["N", 0.0, 0.0, 0.5137], ["N", 0.1667, 0.3333, 0.5137], ["N", 0.3333, 0.6667, 0.5137], ["N", 0.3333, 0.1667, 0.5137], ["N", 0.5, 0.5, 0.5137], ["N", 0.6667, 0.8333, 0.5137], ["N", 0.5, 0.0, 0.5137], ["N", 0.6667, 0.3333, 0.5137], ["N", 0.8333, 0.6667, 0.5137], ["N", 0.8333, 0.1667, 0.5137], ["Ga", 0.0, 0.5, 0.4732], ["Ga", 0.1667, 0.8333, 0.4732], ["Ga", 0.0, 0.0, 0.4732], ["Ga", 0.1667, 0.3333, 0.4732], ["Ga", 0.3333, 0.6667, 0.4732], ["Ga", 0.3333, 0.1667, 0.4732], ["Ga", 0.5, 0.5, 0.4732], ["Ga", 0.6667, 0.8333, 0.4732], ["Ga", 0.5, 0.0, 0.4732], ["Ga", 0.6667, 0.3333, 0.4732], ["Ga", 0.8333, 0.6667, 0.4732], ["Ga", 0.8333, 0.1667, 0.4732], ["N", 0.1667, 0.6667, 0.4599], ["N", 0.3333, 1.0, 0.4599], ["N", 0.1667, 0.1667, 0.4599], ["N", 0.3333, 0.5, 0.4599], ["N", 0.5, 0.8333, 0.4599], ["N", 0.5, 0.3333, 0.4599], ["N", 0.6667, 0.6667, 0.4599], ["N", 0.8333, 1.0, 0.4599], ["N", 0.6667, 0.1667, 0.4599], ["N", 0.8333, 0.5, 0.4599], ["N", 0.0, 0.8333, 0.4599], ["N", 1.0, 0.3333, 0.4599], ["Ga", 0.1667, 0.6667, 0.4194], ["Ga", 0.3333, 1.0, 0.4194], ["Ga", 0.1667, 0.1667, 0.4194], ["Ga", 0.3333, 0.5, 0.4194], ["Ga", 0.5, 0.8333, 0.4194], ["Ga", 0.5, 0.3333, 0.4194], ["Ga", 0.6667, 0.6667, 0.4194], ["Ga", 0.8333, 1.0, 0.4194], ["Ga", 0.6667, 0.1667, 0.4194], ["Ga", 0.8333, 0.5, 0.4194], ["Ga", 0.0, 0.8333, 0.4194], ["Ga", 1.0, 0.3333, 0.4194], ["N", 0.0, 0.5, 0.4062], ["N", 0.1667, 0.8333, 0.4062], ["N", 0.0, 0.0, 0.4062], ["N", 0.1667, 0.3333, 0.4062], ["N", 0.3333, 0.6667, 0.4062], ["N", 0.3333, 0.1667, 0.4062], ["N", 0.5, 0.5, 0.4062], ["N", 0.6667, 0.8333, 0.4062], ["N", 0.5, 0.0, 0.4062], ["N", 0.6667, 0.3333, 0.4062], ["N", 0.8333, 0.6667, 0.4062], ["N", 0.8333, 0.1667, 0.4062], ["Ga", 0.0, 0.5, 0.3657], ["Ga", 0.1667, 0.8333, 0.3657], ["Ga", 0.0, 0.0, 0.3657], ["Ga", 0.1667, 0.3333, 0.3657], ["Ga", 0.3333, 0.6667, 0.3657], ["Ga", 0.3333, 0.1667, 0.3657], ["Ga", 0.5, 0.5, 0.3657], ["Ga", 0.6667, 0.8333, 0.3657], ["Ga", 0.5, 0.0, 0.3657], ["Ga", 0.6667, 0.3333, 0.3657], ["Ga", 0.8333, 0.6667, 0.3657], ["Ga", 0.8333, 0.1667, 0.3657], ["N", 0.1667, 0.6667, 0.3524], ["N", 0.3333, 1.0, 0.3524], ["N", 0.1667, 0.1667, 0.3524], ["N", 0.3333, 0.5, 0.3524], ["N", 0.5, 0.8333, 0.3524], ["N", 0.5, 0.3333, 0.3524], ["N", 0.6667, 0.6667, 0.3524], ["N", 0.8333, 1.0, 0.3524], ["N", 0.6667, 0.1667, 0.3524], ["N", 0.8333, 0.5, 0.3524], ["N", 0.0, 0.8333, 0.3524], ["N", 1.0, 0.3333, 0.3524], ["H", 0.3333, 1.0, 0.3313], ["H", 0.1667, 0.1667, 0.3313], ["H", 0.3333, 0.5, 0.3313], ["H", 0.5, 0.8333, 0.3313], ["H", 0.6667, 0.6667, 0.3313], ["H", 0.6667, 0.1667, 0.3313], ["H", 0.8333, 0.5, 0.3313], ["H", 0.0, 0.8333, 0.3313], ["H", 1.0, 0.3333, 0.3313], ["Ga", 0.0041, 0.4983, 0.0014], ["Ga", 0.1519, 0.825, 0.9995], ["Ga", 0.9933, 0.9975, 0.9987], ["Ga", 0.1651, 0.3322, 0.9986], ["Ga", 0.3336, 0.6671, 0.0011], ["Ga", 0.3292, 0.1619, 0.0006], ["Ga", 0.4975, 0.5001, 0.9984], ["Ga", 0.6591, 0.8327, 0.001], ["Ga", 0.4903, 0.9969, 0.0007], ["Ga", 0.678, 0.3381, 0.0003], ["Ga", 0.8244, 0.667, 0.0027], ["Ga", 0.8302, 0.1645, 0.9989], ["N", 0.1668, 0.6672, 0.0139], ["N", 0.3221, 0.9934, 0.0134], ["N", 0.1624, 0.1641, 0.0123], ["N", 0.331, 0.4971, 0.0129], ["N", 0.4964, 0.8348, 0.0145], ["N", 0.5021, 0.3327, 0.0117], ["N", 0.6563, 0.665, 0.0142], ["N", 0.83, 0.9991, 0.013], ["N", 0.6633, 0.1645, 0.0128], ["N", 0.8385, 0.5048, 0.0142], ["N", 0.9932, 0.8341, 0.0138], ["N", 0.9977, 0.3279, 0.0133], ["Ga", 0.167, 0.6673, 0.0538], ["Ga", 0.3316, 0.9987, 0.0536], ["Ga", 0.1655, 0.1663, 0.0531], ["Ga", 0.3331, 0.4994, 0.0533], ["Ga", 0.4997, 0.8336, 0.0541], ["Ga", 0.5007, 0.3339, 0.0529], ["Ga", 0.6644, 0.6663, 0.0541], ["Ga", 0.8334, 0.0002, 0.0533], ["Ga", 0.6665, 0.1661, 0.0533], ["Ga", 0.8344, 0.5006, 0.0541], ["Ga", 0.9999, 0.8343, 0.0538], ["Ga", 0.9998, 0.3321, 0.0535], ["N", 0.0, 0.5, 0.067], ["N", 0.1667, 0.8333, 0.067], ["N", 0.0, 0.0, 0.067], ["N", 0.1667, 0.3333, 0.067], ["N", 0.3333, 0.6667, 0.067], ["N", 0.3333, 0.1667, 0.067], ["N", 0.5, 0.5, 0.067], ["N", 0.6667, 0.8333, 0.067], ["N", 0.5, 0.0, 0.067], ["N", 0.6667, 0.3333, 0.067], ["N", 0.8333, 0.6667, 0.067], ["N", 0.8333, 0.1667, 0.067], ["Ga", 0.0, 0.5, 0.1075], ["Ga", 0.1667, 0.8333, 0.1075], ["Ga", 0.0, 0.0, 0.1075], ["Ga", 0.1667, 0.3333, 0.1075], ["Ga", 0.3333, 0.6667, 0.1075], ["Ga", 0.3333, 0.1667, 0.1075], ["Ga", 0.5, 0.5, 0.1075], ["Ga", 0.6667, 0.8333, 0.1075], ["Ga", 0.5, 0.0, 0.1075], ["Ga", 0.6667, 0.3333, 0.1075], ["Ga", 0.8333, 0.6667, 0.1075], ["Ga", 0.8333, 0.1667, 0.1075], ["N", 0.1667, 0.6667, 0.1208], ["N", 0.3333, 1.0, 0.1208], ["N", 0.1667, 0.1667, 0.1208], ["N", 0.3333, 0.5, 0.1208], ["N", 0.5, 0.8333, 0.1208], ["N", 0.5, 0.3333, 0.1208], ["N", 0.6667, 0.6667, 0.1208], ["N", 0.8333, 1.0, 0.1208], ["N", 0.6667, 0.1667, 0.1208], ["N", 0.8333, 0.5, 0.1208], ["N", 0.0, 0.8333, 0.1208], ["N", 1.0, 0.3333, 0.1208], ["Ga", 0.1667, 0.6667, 0.1613], ["Ga", 0.3333, 1.0, 0.1613], ["Ga", 0.1667, 0.1667, 0.1613], ["Ga", 0.3333, 0.5, 0.1613], ["Ga", 0.5, 0.8333, 0.1613], ["Ga", 0.5, 0.3333, 0.1613], ["Ga", 0.6667, 0.6667, 0.1613], ["Ga", 0.8333, 1.0, 0.1613], ["Ga", 0.6667, 0.1667, 0.1613], ["Ga", 0.8333, 0.5, 0.1613], ["Ga", 0.0, 0.8333, 0.1613], ["Ga", 1.0, 0.3333, 0.1613], ["N", 0.0, 0.5, 0.1745], ["N", 0.1667, 0.8333, 0.1745], ["N", 0.0, 0.0, 0.1745], ["N", 0.1667, 0.3333, 0.1745], ["N", 0.3333, 0.6667, 0.1745], ["N", 0.3333, 0.1667, 0.1745], ["N", 0.5, 0.5, 0.1745], ["N", 0.6667, 0.8333, 0.1745], ["N", 0.5, 0.0, 0.1745], ["N", 0.6667, 0.3333, 0.1745], ["N", 0.8333, 0.6667, 0.1745], ["N", 0.8333, 0.1667, 0.1745], ["Ga", 0.0, 0.5, 0.215], ["Ga", 0.1667, 0.8333, 0.215], ["Ga", 0.0, 0.0, 0.215], ["Ga", 0.1667, 0.3333, 0.215], ["Ga", 0.3333, 0.6667, 0.215], ["Ga", 0.3333, 0.1667, 0.215], ["Ga", 0.5, 0.5, 0.215], ["Ga", 0.6667, 0.8333, 0.215], ["Ga", 0.5, 0.0, 0.215], ["Ga", 0.6667, 0.3333, 0.215], ["Ga", 0.8333, 0.6667, 0.215], ["Ga", 0.8333, 0.1667, 0.215], ["N", 0.1667, 0.6667, 0.2283], ["N", 0.3333, 1.0, 0.2283], ["N", 0.1667, 0.1667, 0.2283], ["N", 0.3333, 0.5, 0.2283], ["N", 0.5, 0.8333, 0.2283], ["N", 0.5, 0.3333, 0.2283], ["N", 0.6667, 0.6667, 0.2283], ["N", 0.8333, 1.0, 0.2283], ["N", 0.6667, 0.1667, 0.2283], ["N", 0.8333, 0.5, 0.2283], ["N", 0.0, 0.8333, 0.2283], ["N", 1.0, 0.3333, 0.2283], ["H", 0.3333, 1.0, 0.2494], ["H", 0.1667, 0.1667, 0.2494], ["H", 0.3333, 0.5, 0.2494], ["H", 0.5, 0.8333, 0.2494], ["H", 0.6667, 0.6667, 0.2494], ["H", 0.6667, 0.1667, 0.2494], ["H", 0.8333, 0.5, 0.2494], ["H", 0.0, 0.8333, 0.2494], ["H", 1.0, 0.3333, 0.2494], ["Tb", 0.5415, 0.362, 0.6427], ["O", 0.3937, 0.4024, 0.8447], ["O", 0.8226, 0.1604, 0.9604], ["O", 0.6046, 0.011, 0.8516], ["O", 0.4645, 0.4703, 0.6156], ["O", 0.0151, 0.4894, 0.9638], ["O", 0.1175, 0.9252, 0.7779], ["Tb", 0.6991, 0.8913, 0.7051], ["Tb", 0.7999, 0.5977, 0.6913], ["Tb", 0.0594, 0.5795, 0.8793], ["La", 0.8724, 0.4692, 0.8177], ["O", 0.4498, 0.9206, 0.9067], ["Tb", 0.8689, 0.9892, 0.6465], ["O", 0.0263, 0.6996, 0.846], ["O", 0.7867, 0.3676, 0.6835], ["O", 0.3323, 0.5563, 0.7427], ["O", 0.8459, 0.8425, 0.6825], ["Tb", 0.9028, 0.581, 0.9434], ["O", 0.2339, 0.3115, 0.7933], ["Tb", 0.4197, 0.4816, 0.7088], ["Tb", 0.2467, 0.7546, 0.8204], ["O", 0.5837, 0.6312, 0.7866], ["O", 0.1577, 0.7991, 0.6187], ["O", 0.4121, 0.1906, 0.7913], ["La", 0.0531, 0.9883, 0.7123], ["O", 0.6064, 0.468, 0.7144], ["O", 0.7195, 0.9143, 0.9054], ["La", 0.9576, 0.84, 0.8704], ["O", 0.6957, 0.8258, 0.6196], ["O", 0.4641, 0.9813, 0.963], ["O", 0.888, 0.4454, 0.9074], ["O", 0.7709, 0.2201, 0.8068], ["O", 0.6998, 0.3432, 0.6176], ["O", 0.9796, 0.9897, 0.9596], ["O", 0.2763, 0.7997, 0.6698], ["O", 0.1711, 0.3313, 0.9601], ["O", 0.2512, 0.7944, 0.7482], ["Tb", 0.6388, 0.0004, 0.9392], ["Tb", 0.3599, 0.0206, 0.7591], ["La", 0.3209, 0.7258, 0.7112], ["O", 0.5588, 0.8802, 0.7375], ["O", 0.3448, 0.6735, 0.9634], ["Tb", 0.4696, 0.4154, 0.8026], ["O", 0.959, 0.0007, 0.8353], ["La", 0.7977, 0.7741, 0.8039], ["O", 0.0555, 0.1493, 0.6756], ["O", 0.4995, 0.1611, 0.6666], ["O", 0.6499, 0.8428, 0.963], ["O", 0.8854, 0.0361, 0.73], ["Tb", 0.0313, 0.712, 0.761], ["Tb", 0.5324, 0.1301, 0.8201], ["O", 0.6827, 0.5765, 0.6544], ["Tb", 0.5241, 0.3217, 0.9446], ["Tb", 0.5463, 0.2447, 0.7093], ["O", 0.7526, 0.0629, 0.6767], ["La", 0.7612, 0.1188, 0.7611], ["O", 0.3273, 0.6247, 0.8042], ["O", 0.3326, 0.1604, 0.9621], ["O", 0.4329, 0.9296, 0.7956], ["O", 0.4859, 0.4846, 0.9594], ["Tb", 0.2598, 0.4649, 0.865], ["O", 0.3794, 0.3827, 0.6689], ["O", 0.3661, 0.6767, 0.6198], ["La", 0.9857, 0.3329, 0.9312], ["O", 0.0362, 0.4144, 0.8527], ["Tb", 0.336, 0.5187, 0.9341], ["O", 0.8532, 0.6949, 0.9073], ["Tb", 0.1747, 0.4585, 0.7755], ["O", 0.8413, 0.6073, 0.7872], ["O", 0.4774, 0.2659, 0.9011], ["O", 0.6252, 0.3717, 0.8315], ["Tb", 0.7992, 0.8179, 0.938], ["O", 0.17, 0.9702, 0.9001], ["La", 0.5946, 0.4869, 0.8719], ["O", 0.5864, 0.1531, 0.7442], ["O", 0.8389, 0.1499, 0.6201], ["O", 0.1937, 0.5989, 0.9146], ["O", 0.3394, 0.173, 0.6206], ["O", 0.7907, 0.6616, 0.9657], ["Tb", 0.8053, 0.0803, 0.8331], ["O", 0.508, 0.6859, 0.6891], ["Tb", 0.2819, 0.7975, 0.9403], ["Tb", 0.6972, 0.1824, 0.6473], ["O", 0.4589, 0.5903, 0.8925], ["O", 0.1577, 0.4991, 0.685], ["O", 0.2979, 0.6933, 0.8602], ["O", 0.3179, 0.1195, 0.7218], ["O", 0.106, 0.7844, 0.9621], ["Tb", 0.5344, 0.6509, 0.6437], ["O", 0.9722, 0.7448, 0.7194], ["O", 0.1847, 0.3298, 0.9042], ["O", 0.516, 0.0168, 0.6197], ["O", 0.9774, 0.33, 0.7469], ["O", 0.1476, 0.385, 0.6173], ["Tb", 0.3776, 0.0517, 0.8847], ["O", 0.0771, 0.5848, 0.7918], ["O", 0.7145, 0.3662, 0.9624], ["O", 0.7209, 0.9422, 0.7961], ["La", 0.1644, 0.1345, 0.9322], ["Tb", 0.5232, 0.8156, 0.8782], ["Tb", 0.4966, 0.7693, 0.7778], ["O", 0.7318, 0.7017, 0.8493], ["La", 0.1837, 0.0994, 0.8118], ["O", 0.043, 0.0393, 0.6192], ["Tb", 0.3336, 0.9777, 0.6424], ["La", 0.1611, 0.6017, 0.6428], ["O", 0.3205, 0.0232, 0.8415], ["Tb", 0.2019, 0.2533, 0.6414], ["La", 0.9638, 0.2943, 0.7006]]}, "definitions": "The barrier for holes is the channel's valence edge less the insulator's, and that for electrons is the insulator's conduction edge less the channel's. By our own rule, the glass's valence edge passes over one filled level for every 20 anions, which in oxides usually puts it 0.2 to 0.7 eV under the highest, and with nitrogen can put it further. Its conduction edge passes over up to as many empty levels that are spread over fewer than ten atoms.", "run_times": ["r²SCAN and HSE06 on the channel's crystal in our DFT code (4 atoms): 11 s on 16 vCPUs (Intel Xeon).", "melt, quench and vibrations of the glass with PET-MAD, 6 runs (100 atoms): 1,572 to 2,591 s each on 4 vCPUs (AMD EPYC).", "r²SCAN relaxation of the glass in our DFT code, 6 runs (100 atoms): 212 to 774 s each on 16 vCPUs (AMD EPYC, Intel Xeon).", "levels of the glass in our DFT code, once with HSE06 and twice with dielectric-dependent PBE0, 6 runs (100 atoms): 297 to 565 s each on 16 vCPUs (AMD EPYC, Intel Xeon).", "melt and quench of the insulator on the channel with PET-MAD, 10 runs (277 atoms): 703 to 4,373 s each on 16 vCPUs (AMD EPYC, Intel Xeon).", "r²SCAN relaxation of the stack in our DFT code, 10 runs (367 atoms): 585 to 1,460 s each on 16 vCPUs (AMD EPYC, Intel Xeon)."]}